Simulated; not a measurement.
{"material": "PtSn on AlGaN₂(10-10)", "family": "contacts to nitride semiconductors", "design": {"semiconductor": "AlGaN2", "face": "(10-10)", "contact": "PtSn"}, "name": "PtSn on AlGaN₂(10-10)", "semiconductor": "AlGaN2", "semiconductor_face": "(10-10)", "contact": "PtSn", "contact_structure": "relaxed from COD 1539840", "contact_space_group": "P6_3/mmc", "spin": "none, so any magnetic order is left out", "terminating_element": null, "segregated_element": null, "method": "Periodic cells of alternating semiconductor and contact, each with two interfaces and its own orientation of the contact, which takes the strain. The learned potential PET-MAD chose each cell's endings and arrangement. Our DFT code then relaxed all but the semiconductor's middle in r²SCAN (PAW, 480 eV). A barrier joins r²SCAN's Fermi level to the bulk's HSE06 band edges through the electrostatic potential in that middle, with spin–orbit coupling in the valence edge. It is the named face's, and the interface energy is the mean of that face's and the opposite one's. The interface energy is against the bulk semiconductor and the strained contact, whose strain energy is the learned potential's, at the chemical potentials given, which are in the middle of any range that is left free, and against the pure element for any added atoms. That with no reservoir has each cell at the potentials that favour it least, of those that the two crystals allow with the difference between the two mixed elements held as given. A relaxation has settled once its forces are under 0.12 eV/Å and the next step promises under 0.03 eV, or once they are under 0.35 eV/Å and two steps have gained under 0.03 eV.", "check_against_measurements": {"summary": "This method failed its comparison with measurements on such contacts. Against published electron barriers of 13 contacts on GaN and AlN, it was 1.16 eV off (root mean square), though studies of n-type and p-type layers differ by more than that among themselves. Within one study, the difference between two contacts was 1.00 eV off, which is worse than the 0.42 eV of predicting none. AlGaN₂, BN, most compounds and interface energies are unchecked. That comparison came before the search was made to favour stoichiometric faces, and a rerun of most of its cases was still worse than predicting none. The calculated gaps of GaN and AlN are 3.15 and 5.61 eV, against a measured 3.43 (Liu et al., MRS Proceedings) and 6.02 (Physical Review B 82, 075208, 2010). So these values are this method's, and aren't known to be a real contact's.", "properties": {}}, "notes": ["with one cell, the barrier is that of the arrangement found, and another search could give a different one", "this face is nonpolar, but the ordered crystal's two sides differ, so the barrier is one side's, and is rough, as the potential's slope in the semiconductor's middle is followed in a straight line to the face", "every interface is clean and at 0 K; the search lets the outer 3 to 4 Å of each crystal mix, which for a reactive metal can take up most or all of the contact, as that may be only 11 Å thick", "the search is short and can miss the lowest arrangement, and the barriers have no image lowering or band bending", "the k-mesh is shifted to leave out the zone's centre, so states at a band's very edge aren't sampled; a negative barrier means that the Fermi level lies in the band, and its size is rough", "VASP supplied the band edges' small steps from the k-mesh to the true extrema, and the spin–orbit shift", "the two mixed elements' chemical potentials differ as the energies of formation of AlN and GaN do, or as nearly as the contact allows", "in choosing the cells, any more or less N than a stoichiometric face has was priced at whichever end of the semiconductor's range of chemical potentials favours it least", "AlGaN₂ is an ordered crystal, which stands for the alloy with equal parts"], "electron_barrier_eV": 2.21, "hole_barrier_eV": 1.97, "hse06_band_gap_eV": 4.18, "interface_energy_J_per_m2": 1.75, "interface_energy_with_no_reservoir_J_per_m2": 1.92, "values_are": "means over the cells", "cells_without_a_result": 0, "barrier_standard_error_eV": 0.27, "barrier_standard_error_is": "from the 0.27 eV by which such a contact's cells usually scatter", "chemical_potentials_against_the_elements_eV": {"Al": -2.6, "Ga": -0.65, "N": -0.65, "Pt": -0.67, "Sn": -0.67}, "cells": [{"contact_face": "(10-10)", "contact_strains_percent": [1.4, -6.9], "area_angstrom2": 64.1, "formula": "Al36Ga37N72Pt25Sn24", "electron_barrier_eV": 2.21, "hole_barrier_eV": 1.97, "interface_energy_J_per_m2": 1.75, "rough_electron_barrier_at_the_opposite_face_eV": 1.83, "k_mesh": [6, 2, 1], "largest_force_eV_per_angstrom": 0.068, "relaxation_settled": true, "thickest_mixed_layer_angstrom": 0.0, "contact_atoms": 49, "contact_atoms_over_3.6_angstrom_from_the_semiconductors": 33, "structure_from_the_learned_potential": {"lattice_angstrom": [[0.0, 5.098, 0.0], [-12.582, 0.0, 0.0], [-4.078, -0.475, 40.289]], "species": ["Sn", "Sn", "Sn", "Pt", "Pt", "Pt", "Pt", "Pt", "Pt", "Sn", "Pt", "Sn", "Sn", "Ga", "N", "Al", "N", "Al", "N", "Al", "Al", "N", "Ga", "Ga", "Ga", "N", "Ga", "N", "N", "N", "N", "N", "Al", "N", "N", "Al", "Al", "Al", "N", "N", "N", "N", "Ga", "Ga", "Ga", "Ga", "Al", "N", "Al", "N", "Al", "N", "Al", "N", "Ga", "N", "Ga", "N", "Ga", "N", "Ga", "N", "Al", "N", "Al", "N", "Al", "N", "Al", "N", "Ga", "N", "Ga", "N", "Ga", "N", "Ga", "N", "Al", "N", "Al", "N", "Al", "N", "Al", "N", "Ga", "N", "Ga", "N", "Ga", "N", "Ga", "N", "Al", "N", "Al", "N", "Al", "N", "Al", "N", "Ga", "N", "Ga", "N", "Ga", "N", "Ga", "N", "Al", "N", "Al", "N", "Al", "N", "Al", "N", "Ga", "N", "Ga", "N", "Ga", "N", "Ga", "N", "Al", "Al", "Al", "Al", "N", "N", "N", "N", "N", "N", "N", "Ga", "N", "Ga", "Ga", "Ga", "Al", "Al", "Al", "N", "Al", "N", "N", "N", "N", "N", "N", "N", "Ga", "Ga", "Ga", "Ga", "Sn", "Sn", "Sn", "Pt", "Pt", "Pt", "Pt", "Pt", "Pt", "Sn", "Sn", "Sn", "Sn", "Sn", "Sn", "Pt", "Pt", "Pt", "Pt", "Pt", "Pt", "Sn", "Sn", "Sn", "Sn", "Sn", "Sn", "Pt", "Pt", "Pt", "Pt", "Pt", "Pt", "Sn", "Sn", "Sn"], "cartesian_positions_angstrom": [[-1.124, 5.062, -16.368], [-5.374, 5.101, -16.339], [-9.648, 0.074, -16.264], [-7.529, 3.944, -15.24], [-3.226, 4.128, -15.085], [-11.697, 3.808, -15.147], [-0.998, 0.32, -13.651], [-5.197, 0.33, -13.61], [-10.754, 0.686, -13.556], [-9.501, 3.039, -13.515], [-8.03, 0.768, -13.478], [-3.043, 2.052, -13.48], [-6.113, 2.772, -13.378], [-0.013, 2.564, -13.207], [-3.14, 3.105, -11.459], [-3.159, 4.982, -11.382], [-0.012, 3.195, -11.368], [-9.437, 0.1, -11.336], [-9.442, 3.319, -11.358], [0.001, 5.082, -11.338], [-6.298, 5.128, -11.308], [-6.277, 3.243, -11.311], [-7.881, 2.588, -10.465], [-11.002, 2.576, -10.464], [-1.586, 2.502, -10.463], [-1.602, 0.538, -10.451], [-4.691, 2.518, -10.447], [-4.691, 0.56, -10.429], [-11.027, 0.62, -10.416], [-7.86, 0.637, -10.398], [-1.579, 3.188, -8.653], [-4.707, 3.196, -8.639], [-1.58, 5.082, -8.613], [-7.866, 3.227, -8.635], [-11.011, 3.221, -8.64], [-4.709, 5.088, -8.599], [-11.011, 5.112, -8.6], [-7.866, 5.116, -8.59], [-0.01, 0.578, -7.721], [-6.284, 0.583, -7.715], [-3.142, 0.57, -7.712], [-9.441, 0.594, -7.708], [-6.292, 2.549, -7.724], [-0.001, 2.543, -7.725], [-9.438, 2.559, -7.718], [-3.141, 2.532, -7.713], [-6.289, 0.009, -5.892], [-6.29, 3.212, -5.91], [-3.144, 0.006, -5.89], [-3.145, 3.209, -5.907], [-12.583, 0.008, -5.896], [-12.583, 3.21, -5.912], [-9.437, 0.012, -5.89], [-9.437, 3.216, -5.905], [-7.864, 2.55, -4.994], [-7.864, 0.584, -4.994], [-4.718, 2.55, -4.994], [-4.718, 0.584, -4.994], [-1.573, 2.55, -4.994], [-1.573, 0.584, -4.994], [-11.009, 2.55, -4.994], [-11.009, 0.584, -4.994], [-4.718, 0.012, -3.178], [-4.718, 3.217, -3.178], [-1.573, 0.012, -3.178], [-1.573, 3.217, -3.178], [-11.009, 0.012, -3.178], [-11.009, 3.217, -3.178], [-7.864, 0.012, -3.178], [-7.864, 3.217, -3.178], [-6.291, 2.55, -2.27], [-6.291, 0.584, -2.27], [-3.145, 2.55, -2.27], [-3.145, 0.584, -2.27], [-12.582, 2.55, -2.27], [-12.582, 0.584, -2.27], [-9.436, 2.55, -2.27], [-9.436, 0.584, -2.27], [-3.145, 0.012, -0.454], [-3.145, 3.217, -0.454], [-12.582, 0.012, -0.454], [-12.582, 3.217, -0.454], [-9.436, 0.012, -0.454], [-9.436, 3.217, -0.454], [-6.291, 0.012, -0.454], [-6.291, 3.217, -0.454], [-4.718, 2.55, 0.454], [-4.718, 0.584, 0.454], [-1.573, 2.55, 0.454], [-1.573, 0.584, 0.454], [-11.009, 2.55, 0.454], [-11.009, 0.584, 0.454], [-7.864, 2.55, 0.454], [-7.864, 0.584, 0.454], [-1.573, 0.012, 2.27], [-1.573, 3.217, 2.27], [-11.009, 0.012, 2.27], [-11.009, 3.217, 2.27], [-7.864, 0.012, 2.27], [-7.864, 3.217, 2.27], [-4.718, 0.012, 2.27], [-4.718, 3.217, 2.27], [-3.145, 2.55, 3.178], [-3.145, 0.584, 3.178], [-12.582, 2.55, 3.178], [-12.582, 0.584, 3.178], [-9.436, 2.55, 3.178], [-9.436, 0.584, 3.178], [-6.291, 2.55, 3.178], [-6.291, 0.584, 3.178], [-12.582, 0.012, 4.994], [-12.582, 3.217, 4.994], [-9.436, 0.012, 4.994], [-9.436, 3.217, 4.994], [-6.291, 0.012, 4.994], [-6.291, 3.217, 4.994], [-3.145, 0.012, 4.994], [-3.145, 3.217, 4.994], [-1.571, 2.556, 5.907], [-1.566, 0.593, 5.878], [-11.012, 2.553, 5.902], [-11.009, 0.587, 5.908], [-7.86, 2.552, 5.902], [-7.865, 0.587, 5.908], [-4.719, 2.556, 5.907], [-4.726, 0.592, 5.878], [-1.556, 5.117, 7.668], [-4.734, 5.116, 7.668], [-11.01, 5.111, 7.72], [-7.861, 5.111, 7.72], [-7.854, 3.216, 7.731], [-11.018, 3.216, 7.732], [-1.565, 3.223, 7.746], [-4.725, 3.223, 7.746], [-3.145, 0.612, 8.484], [-6.279, 0.589, 8.615], [-0.012, 0.589, 8.616], [-9.435, 2.547, 8.604], [-9.436, 0.586, 8.635], [-3.144, 2.563, 8.652], [-6.293, 2.554, 8.667], [0.004, 2.554, 8.668], [-3.144, 5.139, 10.228], [-6.209, 5.115, 10.42], [-0.079, 5.116, 10.422], [-9.436, 3.217, 10.419], [-9.435, 5.101, 10.443], [-3.144, 3.256, 10.51], [-6.311, 3.218, 10.532], [-12.559, 3.219, 10.533], [-1.686, 0.636, 11.216], [-4.604, 0.635, 11.217], [-7.808, 0.606, 11.27], [-11.064, 0.606, 11.272], [-10.933, 2.538, 11.431], [-7.937, 2.539, 11.429], [-1.552, 2.555, 11.483], [-4.737, 2.555, 11.483], [-3.148, 5.057, 12.956], [-7.409, 4.872, 13.217], [-11.459, 4.865, 13.219], [-9.433, 3.207, 13.69], [-5.129, 3.476, 13.909], [-1.164, 3.479, 13.912], [-1.008, 0.959, 14.348], [-5.282, 0.957, 14.354], [-9.438, 0.744, 14.608], [-11.518, 2.277, 15.423], [-7.355, 2.285, 15.415], [-3.144, 2.262, 15.397], [-1.042, 4.662, 16.616], [-5.247, 4.649, 16.612], [-9.442, 4.58, 16.837], [-3.141, 3.432, 17.902], [-7.309, 3.417, 17.965], [-11.579, 3.414, 17.966], [-3.154, 0.882, 17.763], [-7.319, 0.875, 17.794], [-11.549, 0.873, 17.82], [-1.08, 2.077, 19.096], [-5.219, 2.082, 19.09], [-9.433, 2.077, 19.113], [-3.16, 4.795, 20.281], [-7.332, 4.799, 20.32], [-11.538, 4.78, 20.335], [-5.227, 3.459, 21.386], [-9.426, 3.476, 21.406], [-1.092, 3.457, 21.398], [-5.264, 0.92, 21.692], [-9.419, 0.936, 21.709], [-1.055, 0.905, 21.67], [-3.145, 2.201, 22.791], [-7.328, 2.29, 22.882], [-11.554, 2.246, 22.752]]}, "structure_relaxed_in_r2scan": {"lattice_angstrom": [[0.0, 5.098, 0.0], [-12.582, 0.0, 0.0], [-4.085, -0.484, 40.316]], "species": ["Sn", "Sn", "Sn", "Pt", "Pt", "Pt", "Pt", "Pt", "Pt", "Sn", "Pt", "Sn", "Sn", "Ga", "N", "Al", "N", "Al", "N", "Al", "Al", "N", "Ga", "Ga", "Ga", "N", "Ga", "N", "N", "N", "N", "N", "Al", "N", "N", "Al", "Al", "Al", "N", "N", "N", "N", "Ga", "Ga", "Ga", "Ga", "Al", "N", "Al", "N", "Al", "N", "Al", "N", "Ga", "N", "Ga", "N", "Ga", "N", "Ga", "N", "Al", "N", "Al", "N", "Al", "N", "Al", "N", "Ga", "N", "Ga", "N", "Ga", "N", "Ga", "N", "Al", "N", "Al", "N", "Al", "N", "Al", "N", "Ga", "N", "Ga", "N", "Ga", "N", "Ga", "N", "Al", "N", "Al", "N", "Al", "N", "Al", "N", "Ga", "N", "Ga", "N", "Ga", "N", "Ga", "N", "Al", "N", "Al", "N", "Al", "N", "Al", "N", "Ga", "N", "Ga", "N", "Ga", "N", "Ga", "N", "Al", "Al", "Al", "Al", "N", "N", "N", "N", "N", "N", "N", "Ga", "N", "Ga", "Ga", "Ga", "Al", "Al", "Al", "N", "Al", "N", "N", "N", "N", "N", "N", "N", "Ga", "Ga", "Ga", "Ga", "Sn", "Sn", "Sn", "Pt", "Pt", "Pt", "Pt", "Pt", "Pt", "Sn", "Sn", "Sn", "Sn", "Sn", "Sn", "Pt", "Pt", "Pt", "Pt", "Pt", "Pt", "Sn", "Sn", "Sn", "Sn", "Sn", "Sn", "Pt", "Pt", "Pt", "Pt", "Pt", "Pt", "Sn", "Sn", "Sn"], "cartesian_positions_angstrom": [[-1.122, 5.07, -16.393], [-5.349, 5.117, -16.366], [-9.653, 0.063, -16.303], [-7.518, 4.02, -15.25], [-3.205, 4.16, -15.089], [-11.685, 3.84, -15.156], [-0.953, 0.359, -13.692], [-5.171, 0.34, -13.631], [-10.695, 0.722, -13.582], [-9.484, 3.089, -13.524], [-7.986, 0.824, -13.438], [-3.029, 2.07, -13.503], [-6.104, 2.79, -13.395], [0.014, 2.575, -13.218], [-3.139, 3.109, -11.447], [-3.175, 4.987, -11.356], [-0.011, 3.199, -11.372], [-9.438, 0.113, -11.334], [-9.441, 3.332, -11.35], [-0.008, 5.09, -11.358], [-6.311, 5.139, -11.323], [-6.273, 3.25, -11.311], [-7.877, 2.595, -10.467], [-11.003, 2.581, -10.469], [-1.584, 2.505, -10.468], [-1.608, 0.539, -10.446], [-4.694, 2.52, -10.448], [-4.704, 0.563, -10.414], [-11.037, 0.626, -10.415], [-7.865, 0.646, -10.38], [-1.578, 3.188, -8.65], [-4.708, 3.196, -8.633], [-1.582, 5.082, -8.618], [-7.867, 3.229, -8.63], [-11.013, 3.222, -8.639], [-4.718, 5.089, -8.6], [-11.015, 5.115, -8.61], [-7.869, 5.12, -8.591], [-0.012, 0.579, -7.718], [-6.287, 0.585, -7.705], [-3.144, 0.569, -7.708], [-9.446, 0.595, -7.705], [-6.294, 2.548, -7.725], [-0.001, 2.542, -7.728], [-9.44, 2.558, -7.722], [-3.142, 2.53, -7.715], [-6.29, 0.008, -5.892], [-6.29, 3.211, -5.908], [-3.145, 0.004, -5.893], [-3.144, 3.207, -5.906], [-12.583, 0.007, -5.898], [-12.582, 3.209, -5.912], [-9.438, 0.011, -5.893], [-9.437, 3.215, -5.905], [-7.864, 2.55, -4.994], [-7.864, 0.584, -4.994], [-4.718, 2.55, -4.994], [-4.718, 0.584, -4.994], [-1.573, 2.55, -4.994], [-1.573, 0.584, -4.994], [-11.009, 2.55, -4.994], [-11.009, 0.584, -4.994], [-4.718, 0.012, -3.178], [-4.718, 3.217, -3.178], [-1.573, 0.012, -3.178], [-1.573, 3.217, -3.178], [-11.009, 0.012, -3.178], [-11.009, 3.217, -3.178], [-7.864, 0.012, -3.178], [-7.864, 3.217, -3.178], [-6.291, 2.55, -2.27], [-6.291, 0.584, -2.27], [-3.145, 2.55, -2.27], [-3.145, 0.584, -2.27], [-12.582, 2.55, -2.27], [-12.582, 0.584, -2.27], [-9.436, 2.55, -2.27], [-9.436, 0.584, -2.27], [-3.145, 0.012, -0.454], [-3.145, 3.217, -0.454], [-12.582, 0.012, -0.454], [-12.582, 3.217, -0.454], [-9.436, 0.012, -0.454], [-9.436, 3.217, -0.454], [-6.291, 0.012, -0.454], [-6.291, 3.217, -0.454], [-4.718, 2.55, 0.454], [-4.718, 0.584, 0.454], [-1.573, 2.55, 0.454], [-1.573, 0.584, 0.454], [-11.009, 2.55, 0.454], [-11.009, 0.584, 0.454], [-7.864, 2.55, 0.454], [-7.864, 0.584, 0.454], [-1.573, 0.012, 2.27], [-1.573, 3.217, 2.27], [-11.009, 0.012, 2.27], [-11.009, 3.217, 2.27], [-7.864, 0.012, 2.27], [-7.864, 3.217, 2.27], [-4.718, 0.012, 2.27], [-4.718, 3.217, 2.27], [-3.145, 2.55, 3.178], [-3.145, 0.584, 3.178], [-12.582, 2.55, 3.178], [-12.582, 0.584, 3.178], [-9.436, 2.55, 3.178], [-9.436, 0.584, 3.178], [-6.291, 2.55, 3.178], [-6.291, 0.584, 3.178], [-12.582, 0.012, 4.994], [-12.582, 3.217, 4.994], [-9.436, 0.012, 4.994], [-9.436, 3.217, 4.994], [-6.291, 0.012, 4.994], [-6.291, 3.217, 4.994], [-3.145, 0.012, 4.994], [-3.145, 3.217, 4.994], [-1.57, 2.555, 5.912], [-1.566, 0.594, 5.874], [-11.012, 2.551, 5.905], [-11.008, 0.588, 5.903], [-7.86, 2.551, 5.904], [-7.864, 0.588, 5.904], [-4.72, 2.555, 5.912], [-4.725, 0.594, 5.874], [-1.553, 5.117, 7.67], [-4.733, 5.117, 7.67], [-11.007, 5.11, 7.719], [-7.861, 5.11, 7.72], [-7.851, 3.215, 7.724], [-11.016, 3.215, 7.725], [-1.562, 3.223, 7.744], [-4.724, 3.223, 7.743], [-3.143, 0.614, 8.478], [-6.28, 0.592, 8.608], [-0.005, 0.592, 8.605], [-9.433, 2.547, 8.606], [-9.434, 0.589, 8.627], [-3.143, 2.563, 8.657], [-6.294, 2.555, 8.672], [0.009, 2.554, 8.674], [-3.138, 5.143, 10.231], [-6.21, 5.122, 10.421], [-0.072, 5.123, 10.418], [-9.432, 3.224, 10.404], [-9.433, 5.107, 10.442], [-3.143, 3.257, 10.504], [-6.316, 3.225, 10.522], [-12.548, 3.226, 10.526], [-1.676, 0.646, 11.192], [-4.601, 0.644, 11.2], [-7.806, 0.618, 11.272], [-11.059, 0.618, 11.273], [-10.923, 2.551, 11.44], [-7.939, 2.552, 11.439], [-1.545, 2.554, 11.473], [-4.741, 2.557, 11.478], [-3.177, 5.042, 12.971], [-7.439, 4.878, 13.227], [-11.444, 4.871, 13.224], [-9.442, 3.216, 13.709], [-5.171, 3.469, 13.888], [-1.157, 3.484, 13.886], [-1.018, 0.961, 14.348], [-5.295, 0.952, 14.386], [-9.442, 0.765, 14.632], [-11.528, 2.281, 15.424], [-7.367, 2.302, 15.433], [-3.154, 2.268, 15.36], [-1.052, 4.713, 16.625], [-5.266, 4.677, 16.635], [-9.45, 4.604, 16.854], [-3.145, 3.441, 17.835], [-7.299, 3.442, 17.97], [-11.615, 3.432, 17.924], [-3.167, 0.893, 17.828], [-7.346, 0.898, 17.858], [-11.548, 0.889, 17.9], [-1.089, 2.092, 19.097], [-5.229, 2.091, 19.099], [-9.448, 2.111, 19.126], [-3.163, 4.753, 20.293], [-7.345, 4.806, 20.354], [-11.544, 4.758, 20.361], [-5.254, 3.445, 21.406], [-9.42, 3.473, 21.433], [-1.092, 3.437, 21.415], [-5.25, 0.906, 21.694], [-9.437, 0.941, 21.727], [-1.061, 0.89, 21.678], [-3.16, 2.178, 22.822], [-7.332, 2.278, 22.905], [-11.558, 2.238, 22.799]]}}], "notes_on_the_results": {"notes": ["the search could add or remove atoms at the chemical potentials given, as if from a reservoir, and the interface energy includes what that gained; had the two crystals been their only source, with pure elements left over or the alloy's proportions shifted, the same cells would give 1.92 J/m², or less if those elements reacted in turn"]}, "run_times": ["structure search with the learned potential PET-MAD (194 atoms): 765 s on 16 vCPUs (AMD EPYC).", "r²SCAN relaxation in our DFT code (194 atoms): 598 s on 16 vCPUs (AMD EPYC).", "r²SCAN single point in our DFT code (194 atoms): 1,035 s on 16 vCPUs (AMD EPYC)."]}